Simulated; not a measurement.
{"formula": "Sr2NdSbO6", "space_group": "P2_1/c", "property": "band gap", "method": {"name": "HSE06, without phonons or spin–orbit coupling, but for the values that name the coupling", "program": "our DFT code"}, "notes": ["Real 4f levels can lie within the gap, and absorb light below it.", "Coordinates of k are in the reciprocal axes of the conventional cell.", "The remaining notes are on the crystal's structure and ground state.", "Nd is calculated as trivalent, with its 4f electrons held in the core, so their moment and levels are left out. Its PAW file is pslibrary's, regenerated with an added f projector that was set by agreement with VASP.", "The ground state's values with spin–orbit coupling are our DFT code's without it, plus the changes that VASP finds in r²SCAN, since our DFT code can't add it with our PAW files that hold 4f electrons in the core."], "caution": "The crystal's structure or ground state is in some doubt; see the notes after the results.", "values": {"band_gap_eV": 5.55, "gap_type": "indirect", "valence_top_at": "zone-boundary point k = (0, 0.5, 0.5)", "conduction_bottom_at": "Γ", "least_direct_gap_eV": 5.71, "least_direct_gap_at": "Γ", "band_gap_with_spin_orbit_eV": 5.53, "least_direct_gap_with_spin_orbit_eV": 5.71}, "structure": {"cell": {"a": 5.883, "b": 6, "c": 10.21, "beta": 124.8}, "sites": [["Sr", "4e", 0.2612, 0.0418, 0.75], ["Nd", "2a", 0, 0, 0], ["Sb", "2d", 0.5, 0, 0.5], ["O", "4e", 0.1817, 0.0314, 0.2716], ["O", "4e", 0.2735, 0.6894, 0.045], ["O", "4e", 0.3669, 0.2281, 0.0513]], "relaxed_in": "r²SCAN", "starting_structure": "a calculated one from the Open Quantum Materials Database"}, "ground_state": {"method": "r²SCAN", "program": "our DFT code", "energy_above_hull_meV_per_atom": 0, "band_gap_eV": 4.51, "band_gap_with_spin_orbit_eV": 4.49, "magnetic_order_without_4f_moments": "none"}, "notes_on_the_results": {"notes": ["The gap with spin–orbit coupling is HSE06's, less the 0.02 eV that the coupling takes from the gap in VASP's r²SCAN on this structure. That is only an estimate. The least direct gap with it is estimated in the same way. The coupling can't be added in our DFT code, since our PAW files with 4f electrons in the core are only scalar-relativistic.", "The remaining notes are on the crystal's structure and ground state.", "Learned potentials relaxed some other structures of this formula and put them higher, and DFT didn't calculate them, so one may still be lower."], "on_the_method": {"known_error": "In our tests on crystals other than halides to which it gave 4 to 6 eV, HSE06 missed 14 measured band gaps by 0.4 eV on average, nearly always too narrow, and 28 edges of absorption by as much, either way."}}, "run_times": {"this_property": ["Our DFT code, HSE06 single point with band energies (20 atoms, 24 k-points, bands at 5 k-points): 1.9 min on 16 vCPUs (AMD EPYC)."]}}